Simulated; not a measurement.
{"formula": "RbTlI2", "space_group": "P4/mmm", "property": "refractive index and optical absorption", "method": {"name": "r²SCAN with spin–orbit coupling, by independent particles, with the shift that would give HSE06's gap without the coupling, and without excitons, local fields or phonons", "program": "dft", "known_error": "In our tests it missed 15 measured gaps of compounds of Tl, Pb or Bi by 0.4 eV on average, mostly too low, and eight refractive indices were 4% too high."}, "notes": ["Each transition is smeared by 0.1 eV, which limits how well an onset is placed.", "In our tests on five halides of Tl or Pb, HSE06's gap with the coupling was 0.4 to 1.0 eV narrower than the measured one.", "The remaining notes are on the crystal's structure and ground state.", "Without spin–orbit coupling, the gap in r²SCAN+rVV10 of a halide of Tl or Pb is typically about 10% too narrow.", "With spin–orbit coupling a gap in r²SCAN+rVV10 is usually too narrow, so it needn't be nearer the real one than the gap without."], "structure": {"cell": {"a": 6.024, "c": 4.278}, "sites": [["Rb", "1a", 0, 0, 0], ["Tl", "1c", 0.5, 0.5, 0], ["I", "2e", 0, 0.5, 0.5]], "relaxed_in": "r²SCAN+rVV10", "starting_structure": "a calculated one from the Alexandria database"}, "values": {"refractive_index_at_long_wavelengths": 2.24, "electronic_permittivity": 5.0, "refractive_index_at_589_nm": 2.43, "refractive_index_at_589_nm_by_polarisation": {"across c": 2.44, "along c": 2.4}, "birefringence_at_long_wavelengths": 0.009, "birefringence_at_589_nm": 0.037, "abbe_number": null, "onset_of_direct_absorption_at_1_per_μm_eV": 2.55, "onset_above_band_gap_eV": 0.53, "onset_of_direct_absorption_at_10_per_μm_eV": 3.28, "direct_absorption_at_589_nm_per_μm": 0, "efficiency_of_an_ideal_solar_cell_0.5_μm_thick_by_direct_absorption_percent": 9.9}, "ground_state": {"method": "r²SCAN+rVV10", "program": "dft", "energy_above_hull_meV_per_atom": 9, "magnetic_order": "none"}, "notes_on_the_results": {"notes": ["Every transition is moved up by 0.38 eV, which without the coupling would make the least direct gap 3.03 eV, as in HSE06. The coupling narrows r²SCAN's least direct gap by 0.71 eV, to 1.94 eV, which the shift makes 2.32 eV. It narrows r²SCAN's band gap by 0.58 eV, and the same change turns the 2.61 eV in HSE06 into 2.02 eV.", "Some polarisation reaches 1 per μm at 2.44 eV, and at 2.98 eV all of them do, a spread of 0.55 eV. By axis, it is first reached at 2.44 eV across c and 2.98 eV along c.", "Up to 9 eV, the mean ε₂, smoothed by 0.1 eV, has peaks of 8.0 at 4.0 eV and 4.9 at 7.7 eV.", "The mean index rises by 0.1946 from 656 to 486 nm, for an Abbe number of 7.3, which doesn't count, since the crystal absorbs at or near those wavelengths.", "Sunlight (AM1.5G) offers 14.1 mA/cm² above the band gap of 2.02 eV, of which a film 500 nm thick on a mirror, with no reflection at its front, absorbs 6.3 by direct transitions. With only the radiative loss of a perfect absorber with that gap, a film's efficiency would be 9.9%. With so indirect a gap a real film also absorbs with a phonon's help, as silicon does, and could be far more efficient.", "Without the coupling, by the same functional and shift, absorption would reach 1 per μm at 3.09 eV, which is 0.48 eV above its band gap of 2.61 eV; the spread between polarisations would be 0.45 eV; the index at 589 nm would be 2.32; the Abbe number would be 11.1; a film's efficiency would be 3.0%."]}, "run_times": {"this_property": ["r²SCAN single point, 2 runs (4 atoms): 6 s (54 k-points) and 7 s (216 k-points) on 4 vCPUs (Intel Xeon).", "r²SCAN single point with band energies, 3 runs (4 atoms, 54 k-points): from 4 s (bands at 12 k-points) to 7 s (bands at 57 k-points) on 4 vCPUs (Intel Xeon), summing to 17 s.", "HSE06 single point with band energies (4 atoms, 54 k-points, bands at 5 k-points): 6 s on 16 vCPUs (Intel Xeon).", "r²SCAN+SOC single point with band energies (4 atoms, 54 k-points, with a search for the band edges over many further k-points): 9 s on 16 vCPUs (Intel Xeon).", "r²SCAN+SOC single point with independent-particle optics (4 atoms, 175 k-points, 21,875-point k-mesh for the optics, 110 bands): 11 min on 16 vCPUs (Intel Xeon).", "r²SCAN single point with independent-particle optics (4 atoms, 175 k-points, 21,875-point k-mesh for the optics, 55 bands): 93 s on 16 vCPUs (Intel Xeon).", "r²SCAN single point with independent-particle optics (4 atoms, 175 k-points, 55 bands, k·p interpolation between the k-points): 23 s on 4 vCPUs (Intel Xeon).", "Together these used 3.5 vCPU-hours."]}}